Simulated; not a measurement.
{"formula": "GeSeS", "space_group": "P2_1/c", "property": "point defect", "of": {"defect": "S vacancy"}, "method": {"name": "r²SCAN+rVV10 supercell at one k-point, searched from several starting structures in PBEsol, corrected for its size, and set against HSE06's band edges", "program": "VASP 6.6.1, with our DFT code for the band edges and the permittivity, and pydefect 0.10.1 for the correction", "known_error": "Seven anion vacancies' levels were 0.6 eV from measured ones on average; formation energies were 0.5 eV off for Schottky and Frenkel pairs, nearly all in halides, and a like calculation of neutral oxygen vacancies was 0.8 eV off."}, "notes": ["Charges from +2 to −2 were calculated, in a supercell of 48 atoms whose images lie 11.5 Å apart. There, at one mean-value k-point, away from Γ, VASP relaxed 14 defect structures with PBEsol, and then, with r²SCAN+rVV10, the best at each charge that the defect held. A relaxation stops, often at its first step in the second functional, once it is predicted to gain under 4 meV more in the first or 8 meV in the second, and that gain is counted. One that runs out of steps may have up to 50 meV left. The size correction (after Kumagai and Oba) uses a static permittivity of 5.7 to 8.2 by axis.", "The remaining notes are on the crystal's structure and ground state.", "The gap in r²SCAN+rVV10 is typically 20 to 30% too narrow, by our tests."], "caution": "Some of these results are doubtful; see the notes after them.", "structure": {"cell": {"a": 6.207, "b": 8.434, "c": 5.989, "beta": 99.86}, "sites": [["Ge", "4e", 0.1269, 0.1388, 0.1275], ["Se", "4e", 0.2529, 0.6076, 0.5073], ["S", "4e", 0.2533, 0.1385, 0.4985]], "relaxed_in": "r²SCAN+rVV10", "starting_structure": "a calculated one, made by putting other elements into a structure from the Materials Project or the Crystallography Open Database and relaxing it with the learned potential PET-OMat"}, "values": {"host_band_gap_eV": 2.61, "stable_charges": [2, 0, -1, -2], "transition_levels": [{"charges": "+2/0", "above_valence_band_eV": 0.3, "below_conduction_band_eV": 2.31}, {"charges": "0/-1", "above_valence_band_eV": 1.96, "below_conduction_band_eV": 0.65}, {"charges": "-1/-2", "above_valence_band_eV": 2.19, "below_conduction_band_eV": 0.42}], "formation_energy_with_fermi_level_at_valence_band_top_eV": {"+2": 0.31, "0": 0.92, "-1": 2.88, "-2": 5.07}, "formation_energy_with_fermi_level_in_mid_gap_eV": 0.92, "growth_for_these_energies": {"favours_the_defect": "most", "chemical_potentials_from_elements_at_0_K_eV": {"S": -0.57}, "in_equilibrium_with": ["the phases into which the crystal would decompose, in its place", "solid GeS₂ from the Materials Project", "solid GeSe₂ from the Materials Project", "solid GeSe from Alexandria"]}, "opposite_growth": {"chemical_potentials_from_elements_at_0_K_eV": {"S": -0.15}, "in_equilibrium_with": ["the phases into which the crystal would decompose, in its place", "elemental Se", "solid GeS₂ from the Materials Project", "solid GeSe₂ from the Materials Project"], "adds_to_formation_energy_eV": 0.42}, "unpaired_electrons": {"+2": 0, "0": 0, "-1": 1, "-2": 0}, "capture_of_a_carrier": {"charge_before": -1, "captures": "hole", "zero_phonon_line_eV": 1.96, "relaxation_energy_eV": 0.48, "mean_phonon_energy_meV": 23, "huang_rhys_factor": 21.1, "classical_barrier_to_nonradiative_capture_eV": 1.16, "emission_peak_if_radiative_eV": 1.48, "emission_width_at_300_K_eV": 0.38}}, "ground_state": {"method": "r²SCAN+rVV10", "program": "our DFT code", "energy_above_hull_meV_per_atom": 7, "magnetic_order": "none"}, "notes_on_the_results": {"notes": ["Aligned by the mean electrostatic potential, HSE06's valence-band top lies 0.32 eV below r²SCAN+rVV10's, and its conduction-band bottom 0.32 eV above r²SCAN+rVV10's, whose gap is 1.97 eV with the supercell's settings. Unless it is said below, a deep level stays put while those edges move, so its depth changes by that edge's shift.", "The level (+2/0) takes more than one electron at once (negative U), and there the charge +1 lies 1.01 eV higher.", "At a charge of +2, one Ge atom nearby moves 1.5 Å away from the site, and then has 2 S at 2.18 to 2.49 Å and 2 Se at 2.35 Å, while one other Ge atom moves 0.8 Å away from the site. At a charge of 0, its 2 nearest Ge (at first 2.23 Å away) move about 0.25 Å inwards. At a charge of −1, with one unpaired electron and 66% of the atoms' spin on two Ge, one S and one Se, its 2 nearest Ge (at first 2.23 Å away) move about 0.3 Å inwards. At a charge of −2, its 2 nearest Ge (at first 2.23 Å away) move about 0.3 Å inwards.", "These energies put the crystal 7 meV per atom above its competing phases of other formulas, which is within the functional's error, so it is taken as level with them, which narrows the chemical potentials' range or fixes them.", "At a charge of −1 the defect can capture a hole from the valence-band top, which frees 1.96 eV. The atoms then move, by 6.4 amu^½ Å in mass-weighted distance, and give 0.48 eV to phonons, so the emission peaks at 1.48 eV. Of that relaxation, 0.06 eV is the correction for the cell's size, mostly for the ions' polarisation beyond it. The motion and its forces are only those within the cell. By the forces that set off that motion, the phonons' mean energy is 23 meV, and so the Huang–Rhys factor is 21. That makes the band 0.24 eV wide at half its height in the cold, and 0.38 eV at 300 K. The two states' parabolas cross 1.2 eV up, which is the classical barrier to capture without light. Any error in HSE06's gap passes into these energies. Stiff modes rule the phonons' mean energy, so the Huang–Rhys factor is a lower bound. In our tests in GaN, this method's emission peaks were 0.15 to 0.9 eV too low.", "At a charge of 0 at least one starting structure didn't settle, or rearranged the whole cell, and is left out.", "With the Fermi level at the valence-band top, the formation energy is 1.63 eV at a charge of +1. By these runs that charge is never stable.", "With the Fermi level less than 0.08 eV below the conduction-band bottom its energy is below zero, so it would form until it had pushed the Fermi level back.", "The level (+2/0) lies inside r²SCAN's own valence band, and would leave the gap if it moved with that edge to HSE06's. The charge −1 is stable by only 0.12 eV, which is within this method's error, so it may not be stable at all. Only the nearest neighbours are listed, so longer bonds may be left out. HSE06 often makes so wide a gap too narrow, by a few tenths of an eV or, in the widest, by over 2 eV, so levels may lie further from one edge or both than is given, and one just inside the true gap may be missed. The edges' error also passes into the formation energies of charged states, and of those with a shallow or localised carrier."]}, "run_times": {"this_property": ["Our DFT code, r²SCAN single point, 2 runs (12 atoms): 9 s (36 k-points) and 17 s (126 k-points) on 4 vCPUs (AMD EPYC).", "Our DFT code, r²SCAN single point with band energies, 2 runs (12 atoms, 36 k-points): 8 s (bands at 56 k-points) and 12 s (bands at 95 k-points) on 16 vCPUs (AMD EPYC).", "Our DFT code, r²SCAN single point with band energies, 3 runs (12 atoms): from 13 s (36 k-points, bands at 30 k-points) to 17 s (60 k-points, bands at 4 k-points) on 4 vCPUs (AMD EPYC), summing to 46 s.", "Our DFT code, HSE06 single point with band energies (12 atoms, 45 k-points, bands at 6 k-points): 2.6 min on 16 vCPUs (AMD EPYC).", "Our DFT code, r²SCAN DFPT Γ-point phonons, permittivity and Born charges with their ground state (12 atoms, 60 k-points, further k-points of its own for the field's response): 53 s on 16 vCPUs (AMD EPYC).", "pydefect, finite-size charge corrections, 15 runs: 2 to 3 s each on 4 vCPUs (Intel Xeon), summing to 33 s.", "Its runs, timed or not, include those on the perfect crystal, and any on an element, but not those behind its hull of competing phases."]}}